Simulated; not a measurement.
{"formula": "HfPtSn", "space_group": "F-43m", "property": "relaxed structure and ground state", "method": {"name": "PBE0", "program": "dft", "in_general": "The crystal is relaxed with density functional theory in a plane-wave PAW code, using PBE0, a hybrid functional with a quarter of exact exchange, with spin. DFT starts from a learned potential's guess (PET-MAD or PET-OMat) where that lies near the starting structure, and from the starting structure too where the guess goes far. A few collinear magnetic orders are tried wherever a moment survives, and the relaxation keeps the starting symmetry unless such an order lowers it. All this is at 0 K, for perfectly ordered crystals, without zero-point energy, spin–orbit coupling, a Hubbard U or long-range dispersion forces. Here r²SCAN relaxes each crystal first and searches its magnetic orders. PBE0 then relaxes it again on a coarser k-mesh, and its energy is corrected to the usual mesh by the change that r²SCAN shows between the two. In HSE06, where we tested it, that leaves an error of about 2 meV per atom in an insulator, and up to 20 in a metal. Where both functionals give a crystal no moments and a gap of over 0.15 eV, and r²SCAN shows that the coarser mesh displaces its structure, that is corrected in the same way."}, "structure": {"cell": {"a": 6.338}, "sites": [["Hf", "4a", 0, 0, 0], ["Pt", "4c", 0.25, 0.25, 0.25], ["Sn", "4b", 0.5, 0.5, 0.5]], "relaxed_in": "PBE0", "starting_structure": "a calculated one from the Open Quantum Materials Database", "before_relaxation": {"space_group": "F-43m", "cell": {"a": 6.37}, "sites": [["Hf", "4a", 0, 0, 0], ["Pt", "4c", 0.25, 0.25, 0.25], ["Sn", "4b", 0.5, 0.5, 0.5]]}}, "values": {"volume_Å3_per_atom": 21.22, "density_g_per_cm3": 12.84, "formation_energy_eV_per_atom": -1.179, "band_gap_eV": 1.87, "least_direct_gap_eV": 3.13, "magnetic_order": "none"}, "notes_on_the_results": {"notes": ["Relaxed HfPtSn: space group F-43m, 3 atoms in the primitive cell, 21.22 Å³ per atom, 12.84 g/cm³", "Neighbours: Hf has 4 Pt at 2.74 Å and 6 Sn at 3.17 Å. Pt has 4 Hf at 2.74 Å and 4 Sn at 2.74 Å. Sn has 4 Pt at 2.74 Å and 6 Hf at 3.17 Å.", "Formation energy: −1.179 eV per atom, from hcp Hf (space group P6_3/mmc), fcc Pt (space group Fm-3m, ferromagnetic in the lowest state that our search found in PBE0, unlike the real metal) and grey Sn (space group Fd-3m).", "Magnetism: no moments.", "r²SCAN had relaxed the crystal to 21.28 Å³ per atom.", "Band gap (PBE0): 1.87 eV, indirect, from Γ to X. The least direct gap is 3.13 eV, at X. On this structure r²SCAN's gap is 1.05 eV, and its least direct gap is 2.18 eV."]}, "run_times": {"this_calculation": ["The learned potential PET-MAD, first guess at the structure, which DFT may not use (3 atoms): 14 s on 4 vCPUs (AMD EPYC).", "r²SCAN single point, 4 runs (3 atoms): from 4 s (5×5×5 k-mesh) to 5 s (864 k-points) on 4 vCPUs (AMD EPYC), summing to 19 s.", "r²SCAN relaxation (3 atoms, 5×5×5 k-mesh, 3 steps): 5 s on 4 vCPUs (AMD EPYC).", "PBE0 relaxation (3 atoms, 5×5×5 k-mesh, 3 steps): 10 s on 16 vCPUs (AMD EPYC).", "r²SCAN single point with band energies, 3 runs (3 atoms, 5×5×5 k-mesh): from 3 s (bands at 6 k-points) to 5 s (bands at 47 k-points) on 4 vCPUs (AMD EPYC), summing to 12 s.", "PBE0 single point (3 atoms, 6×6×6 k-mesh): 17 s on 16 vCPUs (Intel Xeon).", "Together these used 11 vCPU-minutes."]}}